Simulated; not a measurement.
{"formula": "PrCoIrO6", "space_group": "P312", "property": "band gap", "method": {"name": "HSE06, without phonons or spin–orbit coupling", "program": "our DFT code", "known_error": "In our one test on a magnet of a 4d or 5d metal HSE06's gap was about 2 eV wider than the measured one, and in 44 magnetic insulators of 3d metals it missed by 0.7 eV on average."}, "notes": ["Whether the gap is direct is judged in the zone of the magnetic cell, which is twice as large as the crystal's primitive cell and folds its bands.", "If this gap lies between the filled and the empty d levels of Co, HSE06 may overstate it, since in pyrite it sets such levels over 1 eV farther apart than GW does (Zhang and Jiang, 2021, Front. Chem. 9, 747972).", "Real 4f levels can lie within the gap, and absorb light below it.", "Spin–orbit coupling, which is left out, may change this gap.", "An atomic sphere holds only a third to three quarters of a 4d or 5d ion's spin.", "The remaining notes are on the crystal's structure and ground state.", "Pr is calculated as trivalent, with its 4f electrons held in the core, so their moment and levels are left out. Its PAW file is pslibrary's, regenerated with an added f projector that was set by agreement with VASP.", "Pr's filled 4f level can really lie above the anions' bands, and narrow the gap greatly. Pr₂O₃'s measured optical gap is 3.9 eV (quoted by Boust et al., arXiv:2110.00400), while in our test HSE06 gave 5.3 with Pr's 4f shell frozen.", "The ground state's values with spin–orbit coupling are our DFT code's without it, plus the changes that VASP finds in r²SCAN+U, since our DFT code can't add it with our PAW files that hold 4f electrons in the core.", "The magnetic orders were compared without spin–orbit coupling, which is strong on Ir, and can change which is lowest.", "r²SCAN+U can choose the wrong magnetic order, or give one to a crystal that really has none."], "caution": "Some of these results are doubtful; see the notes after them.", "structure": {"cell": {"a": 5.049, "c": 5.153}, "sites": [["Pr", "1a", 0, 0, 0], ["Co", "1d", "1/3", "2/3", 0.5], ["Ir", "1f", "2/3", "1/3", 0.5], ["O", "6l", 0.0034, 0.3718, 0.2952]], "relaxed_in": "r²SCAN+U (U = 2.3 eV on Co)", "starting_structure": "a calculated one from the Alexandria database"}, "values": {"band_gap_eV": 1.77, "gap_type": "indirect", "least_direct_gap_eV": 1.92, "band_gap_with_spin_orbit_eV": null, "sizes_of_the_largest_moments_within_atomic_spheres_μB": {"Ir": 1.18, "O": 0.18}}, "ground_state": {"method": "r²SCAN+U", "program": "our DFT code", "energy_above_hull_meV_per_atom": 20, "band_gap_eV": 0.66, "band_gap_with_spin_orbit_eV": 0.56, "magnetic_order_without_4f_moments": "antiferromagnetic", "kind_of_order_is_decided_in_this_method": false}, "notes_on_the_results": {"notes": ["HSE06 can hold up moments and open a false gap in a compound of a 4d or 5d metal that is really a metal, as many ruthenates and molybdates are.", "HSE06 with spin–orbit coupling isn't set up here for magnets. The change that the coupling makes in VASP's r²SCAN+U would leave a gap of 1.67 eV, but what it does to this partly filled shell there needn't hold in HSE06.", "The remaining notes are on the crystal's structure and ground state.", "The magnetic order is undecided, since the states that were compared may fill their orbitals differently.", "The ground state's band edges weren't searched for again with spin–orbit coupling, so its gap with that may be too wide."]}, "run_times": {"this_property": ["Our DFT code, HSE06 single point with band energies (18 atoms, 36 k-points, bands at 8 k-points, spin-polarised): 7.7 min on 16 vCPUs (Intel Xeon)."]}}